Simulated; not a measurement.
{"material": "amorphous Ni₅₅N₃₁Si₁₄", "nominal_atomic_percent": {"N": 31.0, "Ni": 55.0, "Si": 14.0}, "how_its_cells_were_made": "The learned potential PET-MAD-S 1.6 cooled 6 melts of about 100 atoms (starting temperature 2000 to 2200 K) at 44 to 49 K/ps, with its pressure corrected to DFT's, to 45% of their starting temperature, and then to 300 K in a few ps. VASP, in r²SCAN at one k-point, without spin, then relaxed each glass's atoms and volume at 0 K. Springs keep nitrogen atoms from pairing while a cell is hot, so a real melt might lose that nitrogen as gas. So fast a quench leaves more disorder than a real glass has, and the composition may really crystallise or unmix. A quench can leave far fewer Si–N bonds than a sputtered film has.", "cell": "Number 5 of 6. One cell's values scatter about the glass's.", "atoms_in_the_cell": {"N": 30, "Ni": 54, "Si": 14}, "structure": {"method": "A learned potential's quench, relaxed in r²SCAN by VASP.", "cubic_cell_side_angstrom": 10.106, "positions_angstrom": {"N": [[7.67, 1.72, 3.09], [8.06, 3.15, 6.55], [4.5, 3.32, 6.97], [6.27, 8.08, 8.29], [1.18, 2.05, 6.92], [4.46, 8.96, 9.72], [9.08, 9.03, 2.51], [9.66, 4.41, 9.8], [7.31, 5.06, 1.04], [4.84, 0.29, 5.12], [6.52, 7.69, 2.3], [0.41, 1.88, 3.23], [1.14, 8.9, 8.36], [4.94, 6.18, 10.0], [2.23, 3.85, 1.32], [3.6, 7.55, 3.1], [9.7, 1.02, 0.47], [4.95, 0.98, 2.23], [2.3, 0.49, 2.09], [3.33, 1.18, 9.52], [4.28, 4.3, 3.66], [3.72, 7.13, 7.5], [9.02, 7.21, 0.83], [6.59, 3.86, 8.83], [6.28, 0.96, 8.54], [6.1, 5.91, 6.83], [7.2, 9.61, 0.42], [8.28, 6.06, 8.52], [1.98, 6.21, 0.35], [5.0, 3.58, 0.84]], "Ni": [[9.69, 8.35, 7.51], [4.86, 2.08, 5.73], [2.26, 7.06, 4.64], [0.99, 3.81, 7.27], [7.97, 2.63, 4.75], [9.25, 4.62, 5.85], [1.48, 7.31, 9.17], [3.71, 0.07, 0.99], [6.7, 0.95, 1.62], [5.91, 3.89, 4.31], [6.79, 5.82, 2.71], [0.17, 3.53, 3.83], [5.93, 2.35, 9.81], [0.1, 8.53, 4.1], [7.39, 3.48, 2.32], [0.21, 6.02, 3.81], [4.6, 2.78, 2.54], [4.69, 7.11, 1.67], [0.13, 0.94, 4.74], [0.96, 0.22, 6.93], [3.71, 4.29, 5.48], [7.06, 1.52, 6.92], [8.28, 7.9, 5.57], [10.08, 5.85, 7.93], [2.17, 6.71, 2.07], [1.97, 2.27, 2.38], [4.33, 8.53, 4.61], [3.3, 3.97, 8.08], [2.27, 5.85, 7.13], [4.53, 6.13, 3.95], [6.89, 5.92, 5.11], [3.39, 2.79, 0.25], [9.43, 2.0, 7.05], [2.8, 9.66, 8.9], [2.24, 8.24, 6.92], [8.13, 0.94, 9.64], [2.4, 8.94, 2.82], [4.42, 1.7, 8.11], [2.51, 4.51, 3.16], [3.45, 0.2, 6.31], [2.07, 2.27, 5.35], [1.4, 4.57, 9.83], [3.63, 0.76, 3.7], [6.02, 1.22, 3.85], [2.0, 1.93, 8.54], [8.42, 4.09, 8.2], [6.39, 9.55, 5.58], [0.51, 10.01, 1.81], [3.48, 5.14, 0.64], [0.35, 0.16, 9.24], [9.89, 2.61, 9.72], [6.25, 3.94, 6.96], [9.18, 1.94, 1.96], [8.12, 10.02, 3.92]], "Si": [[8.67, 10.03, 6.23], [6.53, 7.88, 4.05], [8.6, 5.72, 0.1], [6.07, 9.5, 9.22], [0.29, 6.92, 5.93], [4.73, 7.46, 8.88], [8.4, 4.84, 3.8], [0.1, 7.59, 2.05], [1.48, 4.72, 5.26], [7.32, 7.03, 7.43], [4.56, 6.41, 6.17], [5.95, 4.8, 0.04], [7.86, 8.39, 1.43], [1.89, 9.52, 4.97]]}}, "density": {"method": "The volume that VASP's r²SCAN gave after the learned potential's quench.", "known_error": "Against 31 measured amorphous metals it was 3% high on average, and its root-mean-square error in a change was 9%.", "g_per_cm3": 6.41}, "resistivity": {"method": "Calculated by the Kubo–Greenwood formula, in r²SCAN without spin, by our plane-wave PAW DFT code, at 500 eV on a shifted 3×3×3 mesh. The formula's delta function is broadened to a half-width of 0.1 eV at 1/e of its height. The conductivity is averaged over the axes. The structure is VASP's relaxed one, with no thermal motion, so the temperature enters only by the Fermi function. Spin–orbit coupling, localisation beyond the cell, and a real sample's impurities, voids and surfaces are left out.", "known_error": "It narrowly missed our bar on 93 measured amorphous metals with under 40% of Mn, Fe and Co. It was about 10% low on average, and the root-mean-square error of the logarithm was 26% (32% among films), against 53% for one constant. By a split made afterwards, the 71 that are based on transition metals give 21% against 28%, with 83% of clearly different pairs in the right order, where our bar is 85%. All ten that measure over 300 µΩ cm came out at 0.4 to 0.7 of that. Only one of the 93 held nitrogen, and none was a boride or phosphide of an early transition metal.", "cautions": ["Some of these results are doubtful; see the notes after them."], "at_300_k_microohm_cm": 273.0, "at_other_broadenings_microohm_cm": {"0.05 eV": 309.0, "0.2 eV": 247.0, "0.4 eV": 238.0}, "notes_on_the_results": {"cautions": ["In this cell, the program found no broadening at which the conductivity is level at 300 K.", "The ten checked alloys that were calculated at over 200 µΩ cm came out at 0.5 to 1.4 of their measured values, and mostly too low."]}}, "density_of_states": {"method": "Our sums over the same levels, in r²SCAN without spin, by our plane-wave PAW DFT code, each broadened by exp(−x²/s²) with s = 0.15 eV, and counting both spins.", "known_error": "It wasn't checked against measurements. A measured Sommerfeld coefficient is larger than the bare one, by the electrons' coupling to vibrations and spins.", "at_the_fermi_level_per_ev_and_atom": 0.5}, "run_times": ["r²SCAN ground state and Kubo–Greenwood sums in our DFT code (98 atoms): 148 s on 16 vCPUs (AMD EPYC)."]}